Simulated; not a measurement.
{"material": "amorphous La₀.₉Y₀.₁O₁.₅ on Si", "family": "amorphous insulators on silicon, germanium and other cubic channels", "design": {"channel": "Si", "host": "La", "guest": "Y", "share": 0.1, "nitrogen": 0}, "what": "one cell of amorphous La₀.₉Y₀.₁O₁.₅", "formula": "La34Y4O57", "method": "Quenched from the melt with the learned potential PET-MAD, which also gave the vibrations, and relaxed with its cell in r²SCAN (our DFT code). The gap with vibrations is from one snapshot, so its difference from the gap at rest is noisy. A gap is at Γ. It passes over one filled level for every 20 anions, and up to as many empty ones that are spread over fewer than ten atoms. The optical permittivity is from r²SCAN in VASP.", "check_against_measurements": {"summary": "This method failed its check, against internal photoemission from one group on 12 channels and photoemission from seven groups on silicon. Between channels, a change in the insulator's conduction edge over the channel's valence edge was 0.68 eV off (root mean square), where 0.5 was allowed and predicting no change gives 0.70. A change of insulator was 0.69 eV off for electrons, against 0.64, and 0.87 for holes, against 0.92. Without silica, both were about twice as far off as predicting no change. Against internal photoemission, the conduction edges of insulators other than silica lay 0.5 eV too low on silicon, on average, and 0.5 eV too high on germanium. Barriers for holes were 0.7 eV too high on average, and Al₂O₃'s and HfO₂'s on silicon 0.9 to 2.3 eV too high. Nine of the alloy channels weren't compared, SiGe among them. The channel's gap, which the barrier for electrons subtracts, is unchecked, as are the density, the permittivity and the bonds.", "properties": {}}, "caveats": ["By our own rule, a cell is partly crystallised if its cations' strongest Bragg peak is over half a perfect crystal's. Glassy ones have 0.15 to 0.4 of it, and some lie between.", "The hybrid's gaps of these glasses can miss those of real films by about 2 eV either way. Silica's is 9.9 eV against a measured 8.9 (Afanas'ev and Stesmans, 2000)."], "quench_ps": 14.1, "partly_crystallised": false, "density_g_cm3": 5.901, "optical_permittivity_zz": 4.157, "gap_ev": {"r2scan": 3.656, "hse06": 4.634, "dielectric_dependent_pbe0": 5.29, "dielectric_dependent_pbe0_with_vibrations": 5.132}, "cations": {"La": {"anions_around": 6.029, "median_bond_angstrom": 2.442}, "Y": {"anions_around": 6.0, "median_bond_angstrom": 2.296}}, "largest_force_left_ev_angstrom": 0.026, "structure_from_learned_potential": {"lattice_angstrom": [[11.841, 0.0, 0.0], [0.0, 11.841, 0.0], [0.0, 0.0, 11.841]], "sites_fractional": [["O", 0.8618, 0.1999, 0.769], ["La", 0.062, 0.2348, 0.7533], ["Y", 0.6871, 0.5947, 0.0894], ["O", 0.1106, 0.3135, 0.173], ["La", 0.1431, 0.3809, 0.9889], ["Y", 0.6622, 0.0592, 0.0382], ["O", 0.5892, 0.162, 0.1872], ["O", 0.343, 0.5758, 0.219], ["La", 0.7723, 0.2127, 0.5844], ["O", 0.9808, 0.4078, 0.8812], ["La", 0.1913, 0.6944, 0.0831], ["La", 0.394, 0.7519, 0.6285], ["La", 0.5587, 0.0494, 0.3701], ["O", 0.3744, 0.0509, 0.9264], ["O", 0.4097, 0.5811, 0.7273], ["La", 0.2981, 0.3753, 0.2427], ["O", 0.0462, 0.9918, 0.7474], ["La", 0.9158, 0.9602, 0.4122], ["La", 0.9603, 0.6134, 0.9263], ["O", 0.0698, 0.1777, 0.9492], ["O", 0.9967, 0.0251, 0.2462], ["O", 0.0143, 0.6271, 0.7344], ["O", 0.227, 0.3565, 0.806], ["O", 0.2958, 0.8776, 0.7497], ["La", 0.1765, 0.9994, 0.913], ["O", 0.8884, 0.7789, 0.5249], ["La", 0.0596, 0.2924, 0.4535], ["La", 0.2365, 0.6331, 0.395], ["La", 0.0365, 0.8085, 0.653], ["O", 0.4233, 0.6981, 0.4299], ["O", 0.5787, 0.1748, 0.9199], ["Y", 0.5625, 0.3147, 0.0515], ["O", 0.8988, 0.293, 0.2936], ["La", 0.4457, 0.7925, 0.2101], ["La", 0.2382, 0.0204, 0.6119], ["O", 0.8102, 0.7337, 0.0247], ["La", 0.5512, 0.0576, 0.7329], ["O", 0.5005, 0.2668, 0.6776], ["O", 0.2374, 0.1315, 0.7647], ["La", 0.9855, 0.4704, 0.2505], ["O", 0.6132, 0.6864, 0.2402], ["O", 0.8477, 0.0342, 0.0314], ["O", 0.9082, 0.796, 0.284], ["O", 0.5235, 0.9405, 0.0931], ["La", 0.1932, 0.9675, 0.2998], ["La", 0.5789, 0.4774, 0.6291], ["O", 0.7216, 0.0338, 0.6561], ["O", 0.3651, 0.3051, 0.0453], ["O", 0.6944, 0.6383, 0.6533], ["O", 0.2195, 0.7821, 0.2619], ["O", 0.802, 0.5301, 0.217], ["La", 0.7097, 0.3358, 0.2881], ["O", 0.9172, 0.5363, 0.4298], ["La", 0.9228, 0.8663, 0.1099], ["La", 0.713, 0.839, 0.5919], ["O", 0.0394, 0.3928, 0.6206], ["O", 0.7492, 0.394, 0.6699], ["O", 0.3597, 0.7565, 0.0273], ["O", 0.6599, 0.9488, 0.8848], ["O", 0.1544, 0.4552, 0.3629], ["O", 0.3645, 0.2051, 0.3067], ["O", 0.9345, 0.1501, 0.5095], ["O", 0.6292, 0.2189, 0.4391], ["La", 0.8583, 0.011, 0.8231], ["La", 0.7826, 0.3528, 0.8771], ["O", 0.5537, 0.4231, 0.9041], ["La", 0.3824, 0.2448, 0.8412], ["La", 0.3883, 0.0987, 0.1268], ["La", 0.4194, 0.5611, 0.9254], ["O", 0.2074, 0.6812, 0.5863], ["La", 0.1865, 0.5257, 0.7146], ["O", 0.3946, 0.9628, 0.2916], ["O", 0.6497, 0.4972, 0.4395], ["O", 0.0566, 0.5468, 0.0862], ["La", 0.882, 0.5343, 0.6139], ["O", 0.7588, 0.286, 0.0674], ["O", 0.5735, 0.4477, 0.181], ["La", 0.4582, 0.8724, 0.9138], ["O", 0.0631, 0.8078, 0.9838], ["O", 0.851, 0.8304, 0.7503], ["O", 0.2135, 0.0152, 0.1122], ["Y", 0.5086, 0.5513, 0.3342], ["O", 0.3953, 0.4343, 0.4271], ["O", 0.1052, 0.927, 0.4851], ["La", 0.9588, 0.1808, 0.1274], ["O", 0.2112, 0.1996, 0.5259], ["O", 0.442, 0.0469, 0.5554], ["La", 0.4038, 0.2526, 0.4995], ["O", 0.5644, 0.6841, 0.9679], ["O", 0.7769, 0.5468, 0.9109], ["La", 0.7865, 0.6704, 0.3594], ["O", 0.5482, 0.8435, 0.7158], ["O", 0.7074, 0.9274, 0.414], ["La", 0.7044, 0.7322, 0.8437], ["O", 0.2156, 0.5671, 0.9135]]}, "structure_after_r2scan": {"lattice_angstrom": [[11.615, 0.027, -0.341], [0.027, 11.898, 0.013], [-0.341, 0.013, 12.208]], "sites_fractional": [["O", 0.8527, 0.1971, 0.7795], ["La", 0.0555, 0.2432, 0.7625], ["Y", 0.7014, 0.6002, 0.0664], ["O", 0.1221, 0.3176, 0.1627], ["La", 0.1556, 0.3851, 0.9894], ["Y", 0.6718, 0.0711, 0.0336], ["O", 0.5929, 0.1479, 0.1889], ["O", 0.3433, 0.5808, 0.2301], ["La", 0.7584, 0.2113, 0.5994], ["O", 0.9809, 0.4027, 0.8851], ["La", 0.2032, 0.696, 0.0902], ["La", 0.3919, 0.7489, 0.6324], ["La", 0.5563, 0.067, 0.3644], ["O", 0.3617, 0.0481, 0.9359], ["O", 0.4135, 0.5765, 0.7358], ["La", 0.3115, 0.3703, 0.247], ["O", 0.0417, 0.9815, 0.7428], ["La", 0.907, 0.9764, 0.399], ["La", 0.9723, 0.6192, 0.918], ["O", 0.0804, 0.1748, 0.9476], ["O", 0.9984, 0.029, 0.2477], ["O", 0.0096, 0.627, 0.7283], ["O", 0.2297, 0.36, 0.812], ["O", 0.3129, 0.8881, 0.7426], ["La", 0.168, 0.9964, 0.9122], ["O", 0.8755, 0.7376, 0.5197], ["La", 0.0447, 0.3065, 0.4583], ["La", 0.2388, 0.6352, 0.3951], ["La", 0.0277, 0.8032, 0.6414], ["O", 0.4287, 0.6968, 0.4457], ["O", 0.5593, 0.192, 0.9431], ["Y", 0.5722, 0.3138, 0.0854], ["O", 0.9109, 0.2891, 0.2742], ["La", 0.4737, 0.8023, 0.196], ["La", 0.2202, 0.0259, 0.6133], ["O", 0.8239, 0.7339, 0.016], ["La", 0.5361, 0.0441, 0.7137], ["O", 0.4931, 0.2494, 0.6859], ["O", 0.2287, 0.1322, 0.7641], ["La", 0.9964, 0.4598, 0.2345], ["O", 0.6188, 0.6736, 0.2303], ["O", 0.8597, 0.0214, 0.0237], ["O", 0.8909, 0.8121, 0.2808], ["O", 0.5334, 0.943, 0.0844], ["La", 0.198, 0.9662, 0.3007], ["La", 0.5646, 0.4853, 0.6118], ["O", 0.7105, 0.0268, 0.6475], ["O", 0.3696, 0.3128, 0.0546], ["O", 0.6799, 0.6386, 0.6524], ["O", 0.1841, 0.7786, 0.2649], ["O", 0.8043, 0.5213, 0.2025], ["La", 0.7328, 0.3594, 0.3334], ["O", 0.9025, 0.4785, 0.423], ["La", 0.9397, 0.8637, 0.1116], ["La", 0.7043, 0.8317, 0.574], ["O", 0.0364, 0.3982, 0.6284], ["O", 0.737, 0.3965, 0.6716], ["O", 0.3707, 0.7567, 0.0264], ["O", 0.6542, 0.9672, 0.8789], ["O", 0.1632, 0.4542, 0.3603], ["O", 0.3677, 0.1989, 0.3127], ["O", 0.9099, 0.1679, 0.4988], ["O", 0.6208, 0.2349, 0.4516], ["La", 0.8522, 0.0043, 0.8189], ["La", 0.7785, 0.3571, 0.8809], ["O", 0.5904, 0.4618, 0.9857], ["La", 0.3815, 0.2346, 0.8488], ["La", 0.3863, 0.0949, 0.1227], ["La", 0.4254, 0.5672, 0.9279], ["O", 0.2019, 0.6795, 0.5837], ["La", 0.1838, 0.5257, 0.7161], ["O", 0.4024, 0.9585, 0.2795], ["O", 0.6675, 0.5236, 0.444], ["O", 0.064, 0.5514, 0.0831], ["La", 0.8673, 0.5336, 0.6035], ["O", 0.7694, 0.2557, 0.0502], ["O", 0.5552, 0.4078, 0.2399], ["La", 0.463, 0.8779, 0.9103], ["O", 0.0706, 0.8042, 0.98], ["O", 0.8429, 0.8309, 0.7304], ["O", 0.2071, 0.0041, 0.1169], ["Y", 0.5107, 0.5563, 0.3384], ["O", 0.419, 0.4437, 0.4566], ["O", 0.0886, 0.9282, 0.4847], ["La", 0.9641, 0.1788, 0.1182], ["O", 0.202, 0.2016, 0.5236], ["O", 0.4258, 0.0469, 0.5461], ["La", 0.3958, 0.2504, 0.5072], ["O", 0.5704, 0.6984, 0.9535], ["O", 0.7836, 0.5528, 0.8956], ["La", 0.7977, 0.6634, 0.3427], ["O", 0.5557, 0.8397, 0.7079], ["O", 0.7004, 0.9326, 0.4076], ["La", 0.7055, 0.7297, 0.8267], ["O", 0.2179, 0.5717, 0.9143]]}, "run_times": ["r²SCAN and HSE06 on the channel's crystal in our DFT code (8 atoms): 26 s on 16 vCPUs (Intel Xeon).", "melt, quench and vibrations of the glass with PET-MAD, 6 runs (95 atoms): 1,788 to 1,852 s each on 4 vCPUs (AMD EPYC).", "r²SCAN relaxation of the glass in our DFT code, 6 runs (95 atoms): 297 to 774 s each on 16 vCPUs (AMD EPYC, Intel Xeon).", "levels of the glass in our DFT code, once with HSE06 and twice with dielectric-dependent PBE0, 6 runs (95 atoms): 332 to 578 s each on 16 vCPUs (AMD EPYC, Intel Xeon).", "melt and quench of the insulator on the channel with PET-MAD, 10 runs (204 atoms): 980 to 2,037 s each on 16 vCPUs (AMD EPYC).", "r²SCAN relaxation of the stack in our DFT code, 10 runs (204 atoms): 153 to 421 s each on 16 vCPUs (AMD EPYC, Intel Xeon)."]}